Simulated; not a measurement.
{"formula": "CaCuP4O12", "space_group": "C2/c", "property": "band gap and magnetic moments under pressure", "method": {"name": "r²SCAN, from cells of slightly less and more volume with the shape and atoms relaxed, at 0 K", "program": "dft", "known_error": "In our tests of r²SCAN on nine mostly stiff crystals without moments, the gap's dE/d ln V was on average 1.0 eV from the measured one and its dE/dP 7 meV per GPa, though a soft crystal's error per GPa can be many times that, and those tests say nothing of a magnet's slopes."}, "notes": ["The remaining notes are on the crystal's structure and ground state.", "r²SCAN can choose the wrong magnetic order, or give one to a crystal that really has none."], "caution": "Some of these results are doubtful; see the notes after them.", "values": {"gap_slope_with_pressure_meV_per_GPa": null, "gap_slope_with_log_volume_eV": null, "least_direct_gap_slope_with_log_volume_eV": null, "log_moment_slope_with_log_volume": null, "hydrostatic_bulk_modulus_GPa": 29.7}, "structure": {"cell": {"a": 12.23, "b": 8.672, "c": 9.71, "beta": 117.7}, "sites": [["Ca", "4e", 0, 0.5538, 0.25], ["Cu", "4c", 0.25, 0.25, 0], ["P", "8f", 0.0063, 0.2182, 0.4704], ["P", "8f", 0.1917, -0.0027, 0.6909], ["O", "8f", 0.0436, 0.3594, 0.4194], ["O", "8f", 0.0488, 0.2327, 0.9206], ["O", "8f", 0.0872, 0.1201, 0.1791], ["O", "8f", 0.1235, 0.1056, 0.5427], ["O", "8f", 0.2146, 0.4074, 0.8391], ["O", "8f", 0.2417, 0.0825, 0.8388]], "relaxed_in": "r²SCAN", "starting_structure": "a calculated one from the Materials Project"}, "ground_state": {"method": "r²SCAN", "program": "dft", "energy_above_hull_meV_per_atom": 12, "band_gap_eV": 1.16, "magnetic_order": "antiferromagnetic"}, "notes_on_the_results": {"notes": ["With 2% less and more volume (steps of 0.02 in ln V), and the shape and atoms relaxed, in the same magnetic order, the pressure changes by +0.70 and −0.49 GPa, which is a bulk modulus of 29.7 GPa. Each 1% of volume changes a by −0.19%, b by 0.10% and c by 0.78%, and the angles too.", "The r²SCAN gap changes by −23 meV when squeezed and by +34 meV when stretched. Those make no single slope. The squeezed side alone gives a dE/d ln V of 1.17 eV and the stretched side 1.68, and neither counts as a result.", "The least direct gap changes by −23 meV when squeezed and by +40 meV when stretched. Those make no single slope. The squeezed side alone gives a dE/d ln V of 1.17 eV and the stretched side 2.01, and neither counts as a result.", "The integral of the spin density's size, which is 0.06 μB per atom, changes by −0.08% when squeezed and by +0.93% when stretched. Those make no single slope, as where the spin state changes. The squeezed side alone gives a d ln m/d ln V of 0.04 and the stretched side 0.47, and neither counts as a result.", "Its elastic constants give a hydrostatic bulk modulus of 28.1 GPa instead, so the modulus and any slopes are rough.", "The remaining notes are on the crystal's structure and ground state.", "Without a U, the gap in r²SCAN of a compound with moments on an open d shell can be several times too narrow."]}, "run_times": {"this_property": ["r²SCAN relaxation in a fixed cell, 9 runs (36 atoms, 84 k-points, spin-polarised): from 71 s (5 steps) to 2.5 min (6 steps) on 16 vCPUs (AMD EPYC), summing to 18 min.", "r²SCAN single point with band energies, 3 runs (36 atoms, 84 k-points, spin-polarised): from 69 s to 91 s (both of those: bands at 81 k-points) on 16 vCPUs (AMD EPYC), summing to 3.9 min.", "Together these used 5.9 vCPU-hours."]}}